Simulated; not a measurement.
{"formula": "ZrO2", "space_group": "Pnma", "property": "band gap", "method": {"name": "HSE06, without phonons or spin–orbit coupling, but for the values that name the coupling", "program": "dft"}, "values": {"band_gap_eV": 5.8, "gap_type": "direct", "valence_top_at": "Γ", "conduction_bottom_at": "Γ", "least_direct_gap_eV": 5.8, "band_gap_with_spin_orbit_eV": 5.8}, "measured": ["Measured on ZrO2 (P21/c): band gap 5.5 eV.", "Measured on ZrO2 (phase not stated): band gap 5.6 eV (nominal reported gap).", "Measured on ZrO2 (phase not stated): band gap 5.8 eV (indirect).", "Measured on ZrO2 (monoclinic, P21/c): smallest direct gap 5.3 eV (electron energy loss spectroscopy)."], "structure": {"cell": {"a": 10.593, "b": 3.491, "c": 3.836}, "sites": [["Zr", "4c", 0.134, 0.25, 0.086], ["O", "4c", 0.2173, 0.25, 0.595], ["O", "4c", 0.4604, 0.25, 0.7077]], "relaxed_in": "r²SCAN", "starting_structure": "a calculated one from the Open Quantum Materials Database"}, "ground_state": {"method": "r²SCAN", "program": "dft", "energy_above_hull_meV_per_atom": 21, "band_gap_eV": 4.71, "magnetic_order": "none"}, "notes_on_the_results": {"notes": ["Spin–orbit coupling doesn't change the gap in r²SCAN on this structure, and so is taken not to change HSE06's.", "The remaining notes are on the crystal's structure and ground state.", "The crystal lies 21 meV per atom above another structure of this formula, a measured one (COD 2300296) in space group P2_1/c."], "on_the_method": {"known_error": "In our tests on crystals other than halides to which it gave 4 to 6 eV, HSE06 missed 14 measured band gaps by 0.4 eV on average, nearly always too narrow, and 28 edges of absorption by as much, either way."}}, "run_times": {"this_property": ["HSE06 single point with band energies (12 atoms, 36 k-points, bands at 6 k-points): 14 s on 16 vCPUs (AMD EPYC).", "r²SCAN+SOC single point with band energies (12 atoms, 72 k-points, with a search for the band edges over many further k-points): 15 s on 16 vCPUs (AMD EPYC).", "Together these used 7.7 vCPU-minutes.", "Of these, the runs added for a study of the band edges with spin–orbit coupling (methods run: r²SCAN+SOC) used 4.0 vCPU-minutes.", "A calculation may also rest on runs that weren't added for it."]}}